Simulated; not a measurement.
{"formula": "Li5Mn3Cr2O10", "space_group": "P-1", "property": "refractive index and optical absorption", "method": {"name": "r²SCAN+U by independent particles, moved to HSE06's gap, without excitons, local fields, phonons or spin–orbit coupling", "program": "dft", "known_error": "We have no test on magnets, and in our tests on 54 other crystals with direct gaps over 1.2 eV, it missed the refractive index measured below the gap by 3% on average."}, "notes": ["In a magnet one shift for all transitions is crude, and those within an ion's own shell, which colour many such crystals, are missing.", "The onsets share the error of HSE06's gap. In our tests on 44 magnetic insulators of 3d metals, HSE06 missed the measured gap, mostly an edge of absorption, by 0.7 eV on average, and was usually too wide.", "The remaining notes are on the crystal's structure and ground state.", "In our tests on oxides, the gap in r²SCAN with a U missed measured ones by 0.5 eV on average, and was about as often too wide as too narrow.", "r²SCAN+U can choose the wrong magnetic order, or give one to a crystal that really has none."], "values": {"refractive_index_at_long_wavelengths": 2.17, "electronic_permittivity": 4.72, "refractive_index_at_589_nm": 2.32, "refractive_index_at_589_nm_by_polarisation": {"at 30° from a": 2.16, "at 31° from c": 2.27, "at 31° from b": 2.5}, "birefringence_at_long_wavelengths": 0.158, "birefringence_at_589_nm": 0.331, "abbe_number": 7.1, "onset_of_direct_absorption_at_1_per_μm_eV": 2.86, "onset_above_band_gap_eV": 0.07, "onset_of_direct_absorption_at_10_per_μm_eV": 2.93, "direct_absorption_at_589_nm_per_μm": 0, "efficiency_of_an_ideal_solar_cell_0.5_μm_thick_by_direct_absorption_percent": 6.0}, "structure": {"cell": {"a": 5.127, "b": 5.135, "c": 7.636, "alpha": 104.16, "beta": 108.24, "gamma": 99.49}, "sites": [["Li", "1a", 0, 0, 0], ["Li", "2i", 0.2253, 0.1085, 0.7244], ["Li", "2i", 0.425, 0.7059, 0.9192], ["Mn", "1g", 0, 0.5, 0.5], ["Mn", "2i", 0.3926, 0.1938, 0.395], ["Cr", "2i", 0.1927, 0.601, 0.1926], ["O", "2i", 0.029, 0.2698, 0.2677], ["O", "2i", 0.1857, 0.3667, 0.9492], ["O", "2i", 0.2132, 0.8235, 0.4605], ["O", "2i", 0.3832, 0.9507, 0.1631], ["O", "2i", 0.4148, 0.4269, 0.645]], "relaxed_in": "r²SCAN+U (U = 1.7 eV on Mn and 1 eV on Cr)", "starting_structure": "a calculated one from the Alexandria database"}, "ground_state": {"method": "r²SCAN+U", "program": "dft", "energy_above_hull_meV_per_atom": 42, "magnetic_order": "antiferromagnetic"}, "notes_on_the_results": {"notes": ["Every transition is moved up by 1.39 eV, which makes the least direct gap 2.86 eV, as in HSE06. The band gap in HSE06 is 2.79 eV, and without phonons nothing is absorbed between the two.", "The transition across r²SCAN+U's least direct gap is forbidden or nearly so: its Kane energy 2|p|²/m is under 0.01 eV. The first transition at that point whose mean Kane energy is 1 eV or more lies 2.67 eV higher. But absorption is strong just above that gap, so the transition across the least direct gap doesn't describe the edge.", "Some polarisation reaches 1 per μm at 2.86 eV, and at 2.97 eV all of them do, a spread of 0.11 eV. The first polarisation lies at 41° from b and the last at 34° from a, 87° apart.", "Up to 10 eV, the mean ε₂, smoothed by 0.1 eV, has peaks of 4.3 at 3.2 eV, 4.1 at 5.6 eV and 5.2 at 7.6 eV.", "Sunlight (AM1.5G) offers 3.2 mA/cm² above the band gap of 2.79 eV, of which a film 500 nm thick on a mirror, with no reflection at its front, absorbs 2.6 by direct transitions. With only the radiative loss of a perfect absorber with that gap, a film's efficiency would be 6.0%."]}, "run_times": {"this_property": ["HSE06 single point with band energies (40 atoms, 24 k-points, bands at 7 k-points, spin-polarised): 3.4 min on 16 vCPUs (Intel Xeon).", "r²SCAN+U single point with independent-particle optics (40 atoms, 120 k-points, 60-point k-mesh for the optics, 289 bands, k·p interpolation between the k-points, spin-polarised): 5.0 min on 16 vCPUs (Intel Xeon).", "r²SCAN+U single point with independent-particle optics (40 atoms, 120 k-points, 1 k-point for the optics, 98 empty bands, spin-polarised): 3.4 min on 16 vCPUs (Intel Xeon).", "Together these used 3.1 vCPU-hours."]}}